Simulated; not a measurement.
{"formula": "NiRhO4", "space_group": "P2/m", "property": "magnetic ground state among collinear orders", "method": {"name": "r²SCAN+U (U = 2.4 eV on Ni)", "program": "dft", "known_error": "On oxides and halides with a U in our tests, it told rightly whether a magnet has a net moment or is an antiferromagnet in 158 of 184, missed measured ordered moments by 0.3 μB on average, and gave an order to 10 of 11 that really have none. Its competing phases and elements may have used any of our builds. Put on one zero, their energies agreed within 0.13 meV per atom in nine of ten, but about one magnetic run in fifty ended in another state."}, "notes": ["The moments are spins alone, and a site's is that within a sphere whose radius is about 0.4 of its atom's shortest bond. That holds only a third to three quarters of a 4d or 5d ion's spin.", "A label such as O1 counts that element's sites, in the structure's order.", "The polarisation is averaged over about 0.1 eV.", "Moments that are too large can reverse the polarisation's sign, as they do in iron."], "caution": "Some of these results are doubtful; see the notes after them.", "values": {"magnetic_order": "ferrimagnetic", "kind_of_order_is_decided_in_this_method": true, "net_moment_μB_per_formula_unit": 0.26, "magnetisation_T": 0.053, "site_moments_μB": {"Ni": -1.06, "Rh": 0.47, "O1": 0.09, "O2": 0.27}, "spin_polarisation_at_fermi_level_percent": 8, "list_of_orders": [{"order": "the ground state's order (spins opposed in none of the Ni–Ni pairs at 3.03 Å, all of the Ni–Rh pairs at 3.45 Å and all at 3.48 Å)", "energy_meV_per_magnetic_atom": -15.3}, {"order": "parallel spins (0.2 μB on Rh)", "energy_meV_per_magnetic_atom": 0}, {"order": "spins opposed in none of the Ni–Ni pairs at 3.03 Å, half of the Ni–Rh pairs at 3.45 Å and half at 3.48 Å", "energy_meV_per_magnetic_atom": 2.8}, {"order": "spins opposed in all of the Ni–Ni pairs at 3.03 Å, half of the Ni–Rh pairs at 3.45 Å and half at 3.48 Å", "energy_meV_per_magnetic_atom": 127}]}, "structure": {"cell": {"a": 4.331, "b": 3.024, "c": 4.473, "beta": 90.46}, "sites": [["Ni", "1a", 0, 0, 0], ["Rh", "1h", 0.5, 0.5, 0.5], ["O", "2m", 0.2788, 0, 0.6755], ["O", "2n", 0.2169, 0.5, 0.176]], "relaxed_in": "r²SCAN+U (U = 2.4 eV on Ni)", "starting_structure": "a calculated one from the Open Quantum Materials Database"}, "ground_state": {"method": "r²SCAN+U", "program": "dft", "energy_above_hull_meV_per_atom": 91}, "notes_on_the_results": {"notes": ["By their coarse meshes of k-points, the list's energies can be several meV off.", "This is the lowest state found from 12 collinear starts. The list's distances and energies, per Ni, are from rougher runs with fewer k-points, on the structure relaxed from parallel spins. With the two compared states relaxed and with the full k-points, this state lies 11.4 meV per Ni below parallel spins. The list leaves out further states, from +14.7 up.", "The electrons with a U may settle in several states, and this is the lowest that a search found in this cell.", "The crystal comes out as a metal with its U, which suits insulators: a U favours moments, and an order of charges or orbitals that would open a gap can be missed.", "The ground state leaves out spin–orbit coupling, which is strong on Rh, and can change or remove the moments, and with them the order and any gap."]}}